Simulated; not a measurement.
{"formula": "TiFeAl5", "space_group": "P4/mmm", "property": "plasma frequency and Fermi velocity", "method": {"name": "r²SCAN", "program": "The DFT code and BoltzTraP2 26.3.1", "known_error": "In our tests on 28 metals, its plasma frequencies missed the measured ones by 13% in the median and were mostly too high, most of all in the magnets Fe and FeSn, at 1.7 and 2.6 times the measured."}, "notes": ["BoltzTraP2 interpolated the bands from 264 irreducible k-points. The sums over the Fermi surface are at 300 K, without spin–orbit coupling. The plasma frequency is Drude's, unscreened. All electrons are taken to have one mean free path λ, which isn't calculated. Correlations that make electrons heavier are left out.", "These are the figures of the magnetic order that is given, and can change much with that order.", "The remaining notes are on the crystal's structure and ground state.", "r²SCAN puts the magnetic metals Cr, Fe and Co too low in energy beside many of their compounds, so one that has been made can seem unstable, most of all where that element is among its competing phases.", "r²SCAN can give a metal moments that are too large, or that the real one lacks, and can choose the wrong order."], "structure": {"cell": {"a": 4.043, "c": 6.564}, "sites": [["Ti", "1a", 0, 0, 0], ["Fe", "1b", 0, 0, 0.5], ["Al", "1c", 0.5, 0.5, 0], ["Al", "4i", 0, 0.5, 0.2986]], "relaxed_in": "r²SCAN", "starting_structure": "a calculated one from the Alexandria database"}, "values": {"plasma_frequency_eV": 3.33, "rms_fermi_velocity_1e5_m_per_s": 3.99, "resistivity_times_mean_free_path_1e-16_ohm_m2": 18.8, "lowest_plasma_frequency_eV": 3.11, "highest_plasma_frequency_eV": 3.43, "resistivity_times_mean_free_path_along_best_axis_1e-16_ohm_m2": 17.5, "resistivity_times_mean_free_path_along_worst_axis_1e-16_ohm_m2": 22.3}, "ground_state": {"method": "r²SCAN", "program": "dft", "energy_above_hull_meV_per_atom": 42, "magnetic_order": "antiferromagnetic"}, "notes_on_the_results": {"notes": ["The plasma frequency is 3.43 eV in the ab plane and 3.11 along c, with a root mean square of 3.33. On their own k-mesh, these sums have 0.41 states per eV and atom at the Fermi level.", "The resistivity times λ is 17.5 × 10⁻¹⁶ Ω m² in the ab plane and 22.3 along c, with a harmonic mean of 18.8."]}, "run_times": {"this_property": ["r²SCAN single point with band energies, 5 runs (14 atoms, 400 k-points, spin-polarised): from 15 s (bands at 46 k-points) to 27 s (bands at 320 k-points) on 16 vCPUs (AMD EPYC), summing to 1.8 min.", "BoltzTraP2, band interpolation and Boltzmann transport, 3 runs (14 atoms, 10 bands): from 5 s (46 irreducible k-points) to 5 s (264 irreducible k-points) on 4 vCPUs (AMD EPYC), summing to 15 s.", "Together these used 30 vCPU-minutes."]}}